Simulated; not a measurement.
{"formula": "ZrZnGa", "space_group": "Pnma", "property": "orbital make-up of the electronic states", "method": {"name": "r²SCAN, with Löwdin's projections of the states", "program": "our DFT code", "known_error": "In our tests on 61 crystals, our DFT code and VASP agreed within 0.05 eV on a centre and 1 point on a share nine times in ten, but another choice of orbitals often changes a share by 10 to 60% of itself, and typically moves a centre by 0.1 eV, or by 0.3 for an early metal's d and 0.7 for a metal's p."}, "notes": ["Our DFT code projects the states on free atoms' orbitals, made orthogonal by Löwdin's method, and our own script averages over energy, so counts and shares are approximate.", "A shell's centre is the mean energy of the middle 80% of its filled states, over all its element's atoms, and its marks are the means around their 10% and 90% points. Its count includes its share of the bonds, so a formally empty shell has one too.", "In our tests against measurement (in arXiv:1505.05245 and arXiv:2007.11150), r²SCAN put the d states of Zn and Cd 1.6 to 3.2 eV too high.", "Energies are from the Fermi level, and states are counted down to −17 eV. A shell may have gaps between its marks, so its centre is a mean and needn't be a level. Weight in a distant band can pull a mark far out, and the centre too.", "Densities of states are of both spins, and are converged to about 5%, except beside narrow peaks and in dips. Those at the Fermi level are averaged over about 0.1 eV, so beside a steep edge they take in its tail.", "The rest of the states lies in shells that aren't named, such as most elements' outer s, or in no orbital, as between the atoms. Most metals' empty p shells aren't projected on, so their neighbours' counts and shares take in part of that weight."], "values": {"filled_shells": {"Zr 4d": {"electrons_per_atom": 3.3, "centre_eV": -2.0, "lower_mark_eV": -6.2, "upper_mark_eV": -0.4}, "Zn 3d": {"electrons_per_atom": 9.9, "centre_eV": -7.69, "lower_mark_eV": -8.1, "upper_mark_eV": -7.3}, "Ga 4s": {"electrons_per_atom": 1.3, "centre_eV": -7.18, "lower_mark_eV": -9.2, "upper_mark_eV": -3.6}, "Ga 4p": {"electrons_per_atom": 2.9, "centre_eV": -2.87, "lower_mark_eV": -6.7, "upper_mark_eV": -1.0}}, "states_at_the_fermi_level_per_eV_per_atom": 0.31, "mean_states_per_eV_per_atom_in_ranges_from_the_fermi_level": {"−1.5 to 0 eV": 0.54, "−0.3 to 0 eV": 0.36, "0 to 0.3 eV": 0.3, "0 to 1.5 eV": 0.38}, "shares_at_the_fermi_level_percent": {"Zr 4d": 77, "Ga 4p": 12, "Zn 3d": 1, "Ga 4s": 1, "the rest": 10}, "states_at_the_fermi_level_per_eV_per_atom_of_its_element": {"Zr 4d": 0.72, "Zn 3d": 0.013, "Ga 4s": 0.006, "Ga 4p": 0.11}}, "structure": {"cell": {"a": 6.562, "b": 4.195, "c": 7.421}, "sites": [["Zr", "4c", 0.0021, 0.25, 0.2187], ["Zn", "4c", 0.2104, 0.25, 0.5835], ["Ga", "4c", 0.2739, 0.25, 0.9126]], "relaxed_in": "r²SCAN", "starting_structure": "a guess, made by putting other elements into another crystal's structure, and relaxing or resizing it with learned potentials"}, "ground_state": {"method": "r²SCAN", "program": "our DFT code", "energy_above_hull_meV_per_atom": 0, "magnetic_order": "none"}, "notes_on_the_results": {"notes": ["Within 1.5 eV of the Fermi level the density of states, per eV and atom and averaged over about 0.1 eV, is highest (0.91) at −0.90 eV. It stays above half of that from −2.68 to −0.73 eV, which reaches beyond those 1.5 eV. Within 1.5 eV of the Fermi level it is lowest (0.30) at +0.15 eV."]}, "run_times": {"this_property": ["Our DFT code, r²SCAN single point with density of states (12 atoms, 270 k-points, 1,440-point k-mesh for the density of states): 37 s on 16 vCPUs (Intel Xeon)."]}}